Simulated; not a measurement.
{"material": "amorphous Hf₀.₆Y₀.₄O₁.₈ on Si", "family": "amorphous insulators on silicon, germanium and other cubic channels", "design": {"channel": "Si", "host": "Hf", "guest": "Y", "share": 0.4, "nitrogen": 0}, "what": "one periodic stack of amorphous Hf₀.₆Y₀.₄O₁.₈ and Si(001), with two interfaces", "formula": "Hf24Y16O88Si88", "method": "A stack is periodic, with two abrupt interfaces on Si(001), and has no native oxide, interlayer, hydrogen or fixed charge. The insulator has just enough extra anions to take the electrons of the faces' cut bonds. The insulator was melted and quenched between the faces by the learned potential PET-MAD, with every mass set to 25 u, under restraints that keep the channel whole, its back bonds free of anions, the anions apart and the film unpolarised. Then r²SCAN relaxed it for up to about eight steps at one k-point, with the channel's inner planes held, and lined up the two sides by the potentials at their atoms. The insulator's edges are medians over 6 cells of the glass alone, which PET-MAD quenched and r²SCAN relaxed. They are from PBE0 with 1/ε∞ of exact exchange, in one snapshot of PET-MAD's zero-point and 300 K vibrations. The channel's edges are HSE06's at r²SCAN's lattice, with the valence edge raised as spin–orbit coupling raises r²SCAN's. The code is our DFT code, but for the channel's lattice and spin–orbit shift and the glass's ε∞, which are VASP's.", "check_against_measurements": {"summary": "This method failed its check, against internal photoemission from one group on 12 channels and photoemission from seven groups on silicon. Between channels, a change in the insulator's conduction edge over the channel's valence edge was 0.68 eV off (root mean square), where 0.5 was allowed and predicting no change gives 0.70. A change of insulator was 0.69 eV off for electrons, against 0.64, and 0.87 for holes, against 0.92. Without silica, both were about twice as far off as predicting no change. Against internal photoemission, the conduction edges of insulators other than silica lay 0.5 eV too low on silicon, on average, and 0.5 eV too high on germanium. Barriers for holes were 0.7 eV too high on average, and Al₂O₃'s and HfO₂'s on silicon 0.9 to 2.3 eV too high. Nine of the alloy channels weren't compared, SiGe among them. The channel's gap, which the barrier for electrons subtracts, is unchecked, as are the density, the permittivity and the bonds.", "properties": {}}, "caveats": ["The potential feels no long-range field, and it sets where the ions near the interface end up, and so the interface's dipole. Melting eight pairs again in r²SCAN moved their mean barriers by up to 0.7 eV, and the standard errors leave that out.", "A stack has a gap if r²SCAN gives it over 0.3 eV at its one k-point. The others are averaged in, and the mean is unsound if they are the majority.", "By our own rule, a cell is partly crystallised if its cations' strongest Bragg peak is over half a perfect crystal's. Glassy ones have 0.15 to 0.4 of it, and some lie between.", "The hybrid's gaps of these glasses can miss those of real films by about 2 eV either way. Silica's is 9.9 eV against a measured 8.9 (Afanas'ev and Stesmans, 2000)."], "against_photoemission": "This very pair wasn't compared. In the check's HfO₂ on Si, the insulator's conduction edge over the channel's valence edge is 0.65 eV below the median of 3 series of measurements (whose values span 0.1 eV), and the barrier for holes is 1.12 eV above the median of 6 series of measurements (whose values span 0.6 eV). In the check's Hf₀.₇Si₀.₃O₂ on Si, the insulator's conduction edge over the channel's valence edge is 0.37 eV below the median of 2 series of measurements (whose values span 0.5 eV), and the barrier for holes is 1.20 eV above the median of 2 series of measurements (whose values span 0.6 eV). In the check's Hf₀.₉Si₀.₁O₂ on Si, the insulator's conduction edge over the channel's valence edge is 0.25 eV below one group's measured value, and the barrier for holes is 0.63 eV above one group's measured value. This design may miss by another amount.", "this_stack": {"electron_barrier_ev": 1.465, "hole_barrier_ev": 3.643, "r2scan_gap_at_one_k_point_ev": 1.149}, "mean_of_all_stacks": {"electron_barrier_ev": 1.6, "hole_barrier_ev": 3.505, "percent_with_a_gap": 100.0}, "partly_crystallised": false, "strongest_bragg_peak_of_the_cations": 0.46, "mean_atom_of_the_channel_faces": {"bonds_to_insulator_anions": 2.0, "bonds_to_insulator_cations": 0.0, "bonds_along_the_face": 0.0, "share_with_under_four_bonds": 0.0}, "largest_force_left_ev_angstrom": 0.024, "quench_ps": 13.8, "structure_from_learned_potential": {"lattice_angstrom": [[10.88, 0.0, 0.0], [0.0, 10.88, 0.0], [0.0, 0.0, 31.078]], "sites_fractional": [["Si", 0.027, 0.0115, 0.4361], ["Si", 0.236, 0.236, 0.4369], ["Si", 0.9644, 0.4892, 0.4436], ["Si", 0.2641, 0.7728, 0.4399], ["Si", 0.4751, 0.9742, 0.4342], ["Si", 0.7576, 0.2805, 0.4432], ["Si", 0.5195, 0.5216, 0.4353], ["Si", 0.7271, 0.7243, 0.4381], ["Si", 0.1167, 0.3818, 0.3993], ["Si", 0.3743, 0.1253, 0.3925], ["Si", 0.1252, 0.8703, 0.3917], ["Si", 0.372, 0.6291, 0.3954], ["Si", 0.6274, 0.3788, 0.3928], ["Si", 0.8688, 0.1268, 0.4008], ["Si", 0.6219, 0.8677, 0.394], ["Si", 0.8671, 0.6194, 0.393], ["Si", 0.9976, 0.2495, 0.3534], ["Si", 0.2496, 0.9997, 0.349], ["Si", 0.9957, 0.7455, 0.3504], ["Si", 0.2464, 0.4995, 0.3528], ["Si", 0.5012, 0.2511, 0.3504], ["Si", 0.7499, 0.0001, 0.353], ["Si", 0.497, 0.7484, 0.3494], ["Si", 0.749, 0.4985, 0.348], ["Si", 0.125, 0.125, 0.3063], ["Si", 0.375, 0.375, 0.3063], ["Si", 0.125, 0.625, 0.3063], ["Si", 0.375, 0.875, 0.3063], ["Si", 0.625, 0.125, 0.3063], ["Si", 0.875, 0.375, 0.3063], ["Si", 0.625, 0.625, 0.3063], ["Si", 0.875, 0.875, 0.3063], ["Si", 0.0, 0.0, 0.2626], ["Si", 0.25, 0.25, 0.2626], ["Si", 0.0, 0.5, 0.2626], ["Si", 0.25, 0.75, 0.2626], ["Si", 0.5, 0.0, 0.2626], ["Si", 0.75, 0.25, 0.2626], ["Si", 0.5, 0.5, 0.2626], ["Si", 0.75, 0.75, 0.2626], ["Si", 0.125, 0.375, 0.2188], ["Si", 0.375, 0.125, 0.2188], ["Si", 0.125, 0.875, 0.2188], ["Si", 0.375, 0.625, 0.2188], ["Si", 0.625, 0.375, 0.2188], ["Si", 0.875, 0.125, 0.2188], ["Si", 0.625, 0.875, 0.2188], ["Si", 0.875, 0.625, 0.2188], ["Si", 0.0, 0.25, 0.175], ["Si", 0.25, 0.0, 0.175], ["Si", 0.0, 0.75, 0.175], ["Si", 0.25, 0.5, 0.175], ["Si", 0.5, 0.25, 0.175], ["Si", 0.75, 0.0, 0.175], ["Si", 0.5, 0.75, 0.175], ["Si", 0.75, 0.5, 0.175], ["Si", 0.125, 0.125, 0.1313], ["Si", 0.375, 0.375, 0.1313], ["Si", 0.125, 0.625, 0.1313], ["Si", 0.375, 0.875, 0.1313], ["Si", 0.625, 0.125, 0.1313], ["Si", 0.875, 0.375, 0.1313], ["Si", 0.625, 0.625, 0.1313], ["Si", 0.875, 0.875, 0.1313], ["Si", 0.998, 0.0033, 0.0851], ["Si", 0.247, 0.2513, 0.0866], ["Si", 0.9962, 0.5017, 0.0896], ["Si", 0.2471, 0.7543, 0.0894], ["Si", 0.5029, 0.9962, 0.0854], ["Si", 0.7563, 0.2434, 0.0879], ["Si", 0.4982, 0.5024, 0.0878], ["Si", 0.7449, 0.7517, 0.0844], ["Si", 0.118, 0.3815, 0.0452], ["Si", 0.3733, 0.124, 0.044], ["Si", 0.1251, 0.8745, 0.0438], ["Si", 0.3678, 0.6295, 0.0462], ["Si", 0.6247, 0.3685, 0.0489], ["Si", 0.8788, 0.1285, 0.0375], ["Si", 0.6216, 0.8706, 0.0351], ["Si", 0.87, 0.6172, 0.0443], ["Si", 0.9883, 0.284, 0.9951], ["Si", 0.2711, 0.9795, 0.0005], ["Si", 0.0119, 0.729, 0.0043], ["Si", 0.2218, 0.5284, 0.0035], ["Si", 0.513, 0.24, 0.0029], ["Si", 0.7218, 0.0326, 0.9943], ["Si", 0.4611, 0.7577, 0.9947], ["Si", 0.7624, 0.4657, 0.0032], ["O", 0.3531, 0.1346, 0.8864], ["Y", 0.8694, 0.3869, 0.6609], ["O", 0.1159, 0.1784, 0.7843], ["O", 0.6432, 0.1033, 0.674], ["O", 0.8364, 0.9112, 0.8663], ["O", 0.3679, 0.8723, 0.9814], ["O", 0.1628, 0.8086, 0.9075], ["Hf", 0.4895, 0.1482, 0.8441], ["Y", 0.7778, 0.3996, 0.8984], ["O", 0.1175, 0.6288, 0.9872], ["Hf", 0.2835, 0.14, 0.7601], ["O", 0.4666, 0.3107, 0.9589], ["Hf", 0.7501, 0.0656, 0.8839], ["O", 0.8227, 0.1666, 0.6247], ["Y", 0.2882, 0.5494, 0.7007], ["O", 0.2483, 0.4213, 0.7575], ["Y", 0.2551, 0.2935, 0.9245], ["O", 0.3805, 0.5841, 0.5452], ["Hf", 0.4793, 0.8613, 0.8142], ["Hf", 0.4923, 0.3384, 0.7509], ["Y", 0.831, 0.8695, 0.7972], ["O", 0.6335, 0.1053, 0.5674], ["O", 0.9317, 0.7694, 0.6626], ["Hf", 0.4968, 0.4859, 0.9347], ["O", 0.2787, 0.8842, 0.6466], ["Hf", 0.3155, 0.8555, 0.7111], ["O", 0.0324, 0.3236, 0.6243], ["O", 0.4883, 0.916, 0.6973], ["O", 0.3764, 0.2576, 0.804], ["O", 0.8736, 0.2129, 0.8819], ["O", 0.1846, 0.7204, 0.7114], ["O", 0.6755, 0.2438, 0.4846], ["Hf", 0.2936, 0.736, 0.5483], ["O", 0.6622, 0.3721, 0.6415], ["O", 0.3398, 0.8836, 0.8583], ["O", 0.6076, 0.1935, 0.773], ["Hf", 0.3337, 0.0103, 0.5975], ["O", 0.4452, 0.4098, 0.6923], ["Hf", 0.0227, 0.202, 0.8416], ["O", 0.2791, 0.2594, 0.4867], ["O", 0.1648, 0.6719, 0.5887], ["O", 0.7897, 0.9962, 0.7241], ["O", 0.0935, 0.0494, 0.8661], ["O", 0.7692, 0.434, 0.8266], ["O", 0.4583, 0.4745, 0.7941], ["O", 0.6325, 0.2213, 0.8735], ["O", 0.63, 0.8892, 0.7752], ["O", 0.757, 0.0138, 0.9441], ["Y", 0.1499, 0.7453, 0.7881], ["Y", 0.0031, 0.0583, 0.7367], ["Hf", 0.0143, 0.1544, 0.6088], ["O", 0.534, 0.0298, 0.4769], ["O", 0.7834, 0.5737, 0.6828], ["O", 0.9759, 0.3662, 0.8024], ["Y", 0.5248, 0.7925, 0.6365], ["O", 0.6769, 0.492, 0.9609], ["Hf", 0.0705, 0.3673, 0.7444], ["O", 0.0378, 0.1469, 0.5465], ["O", 0.2348, 0.6077, 0.8342], ["O", 0.9905, 0.7355, 0.831], ["O", 0.714, 0.8603, 0.6336], ["O", 0.3691, 0.4533, 0.8859], ["O", 0.0338, 0.9507, 0.4851], ["O", 0.9249, 0.5365, 0.6093], ["O", 0.9022, 0.5634, 0.8859], ["Hf", 0.6009, 0.5198, 0.6759], ["O", 0.2438, 0.4534, 0.6424], ["O", 0.0279, 0.4819, 0.6961], ["Y", 0.0825, 0.8362, 0.6233], ["O", 0.2912, 0.4759, 0.9611], ["O", 0.8873, 0.1066, 0.8002], ["O", 0.1785, 0.9209, 0.5608], ["O", 0.9128, 0.2668, 0.7216], ["Hf", 0.799, 0.9999, 0.6603], ["O", 0.8675, 0.3777, 0.4566], ["Y", 0.7888, 0.283, 0.7781], ["O", 0.8673, 0.3723, 0.9799], ["Y", 0.6178, 0.5652, 0.8179], ["O", 0.4286, 0.0324, 0.7858], ["O", 0.4656, 0.6714, 0.9498], ["O", 0.9347, 0.7902, 0.9665], ["Y", 0.9758, 0.7587, 0.5089], ["O", 0.1372, 0.1176, 0.4501], ["O", 0.4466, 0.4479, 0.4721], ["Hf", 0.5414, 0.1643, 0.5191], ["O", 0.1657, 0.3231, 0.8598], ["O", 0.2241, 0.0507, 0.9576], ["O", 0.476, 0.3077, 0.5558], ["O", 0.7972, 0.6561, 0.7861], ["O", 0.5871, 0.993, 0.8542], ["O", 0.8041, 0.779, 0.4776], ["Y", 0.3269, 0.6957, 0.8876], ["O", 0.4405, 0.14, 0.6262], ["Hf", 0.8178, 0.6869, 0.6204], ["Y", 0.9385, 0.6603, 0.7202], ["O", 0.1968, 0.1229, 0.6187], ["O", 0.4168, 0.1836, 0.7178], ["O", 0.2082, 0.9821, 0.7372], ["O", 0.6033, 0.4915, 0.8845], ["O", 0.1832, 0.4136, 0.5508], ["O", 0.9888, 0.8549, 0.7547], ["O", 0.6213, 0.6225, 0.4534], ["O", 0.5067, 0.7085, 0.8472], ["Hf", 0.3539, 0.4101, 0.5258], ["O", 0.3479, 0.0827, 0.5382], ["O", 0.4197, 0.8441, 0.5781], ["O", 0.0753, 0.2673, 0.9539], ["O", 0.1689, 0.2262, 0.7097], ["O", 0.9883, 0.014, 0.6551], ["O", 0.2103, 0.7422, 0.4888], ["Hf", 0.2289, 0.9813, 0.897], ["O", 0.3642, 0.8818, 0.4517], ["O", 0.3569, 0.7872, 0.7711], ["O", 0.4581, 0.6552, 0.6841], ["O", 0.652, 0.4239, 0.7373], ["O", 0.0001, 0.5727, 0.4841], ["O", 0.9225, 0.7802, 0.5765], ["Hf", 0.5872, 0.0321, 0.735], ["Y", 0.9597, 0.7695, 0.8988], ["Hf", 0.2907, 0.4345, 0.8259], ["O", 0.6133, 0.1364, 0.9892], ["Hf", 0.9228, 0.5559, 0.821], ["O", 0.0495, 0.571, 0.772], ["Y", 0.3022, 0.2612, 0.6593], ["Hf", 0.1696, 0.0683, 0.5165], ["O", 0.6338, 0.6299, 0.622], ["Hf", 0.1098, 0.4875, 0.6004], ["Hf", 0.6159, 0.2026, 0.6205]]}, "structure_after_r2scan": {"lattice_angstrom": [[10.88, 0.0, 0.0], [0.0, 10.88, 0.0], [0.0, 0.0, 31.078]], "sites_fractional": [["Si", 0.0259, 0.0117, 0.4357], ["Si", 0.2336, 0.2353, 0.4355], ["Si", 0.9679, 0.4915, 0.441], ["Si", 0.2661, 0.7783, 0.4398], ["Si", 0.4764, 0.9792, 0.4341], ["Si", 0.7619, 0.285, 0.441], ["Si", 0.5186, 0.5219, 0.4328], ["Si", 0.7253, 0.7219, 0.4381], ["Si", 0.1184, 0.3833, 0.3983], ["Si", 0.3754, 0.1281, 0.3923], ["Si", 0.124, 0.8706, 0.3917], ["Si", 0.3719, 0.6333, 0.3951], ["Si", 0.6286, 0.3801, 0.3917], ["Si", 0.8685, 0.1273, 0.4007], ["Si", 0.6218, 0.8689, 0.3948], ["Si", 0.8661, 0.6211, 0.3925], ["Si", 0.9983, 0.2493, 0.353], ["Si", 0.2502, 0.0003, 0.349], ["Si", 0.9956, 0.7455, 0.35], ["Si", 0.2481, 0.5012, 0.3521], ["Si", 0.5024, 0.252, 0.3497], ["Si", 0.7497, 0.9999, 0.3528], ["Si", 0.4984, 0.7504, 0.3493], ["Si", 0.7498, 0.4996, 0.3472], ["Si", 0.125, 0.125, 0.3063], ["Si", 0.375, 0.375, 0.3063], ["Si", 0.125, 0.625, 0.3063], ["Si", 0.375, 0.875, 0.3063], ["Si", 0.625, 0.125, 0.3063], ["Si", 0.875, 0.375, 0.3063], ["Si", 0.625, 0.625, 0.3063], ["Si", 0.875, 0.875, 0.3063], ["Si", 0.0, 0.0, 0.2626], ["Si", 0.25, 0.25, 0.2626], ["Si", 0.0, 0.5, 0.2626], ["Si", 0.25, 0.75, 0.2626], ["Si", 0.5, 0.0, 0.2626], ["Si", 0.75, 0.25, 0.2626], ["Si", 0.5, 0.5, 0.2626], ["Si", 0.75, 0.75, 0.2626], ["Si", 0.125, 0.375, 0.2188], ["Si", 0.375, 0.125, 0.2188], ["Si", 0.125, 0.875, 0.2188], ["Si", 0.375, 0.625, 0.2188], ["Si", 0.625, 0.375, 0.2188], ["Si", 0.875, 0.125, 0.2188], ["Si", 0.625, 0.875, 0.2188], ["Si", 0.875, 0.625, 0.2188], ["Si", 0.0, 0.25, 0.175], ["Si", 0.25, 0.0, 0.175], ["Si", 0.0, 0.75, 0.175], ["Si", 0.25, 0.5, 0.175], ["Si", 0.5, 0.25, 0.175], ["Si", 0.75, 0.0, 0.175], ["Si", 0.5, 0.75, 0.175], ["Si", 0.75, 0.5, 0.175], ["Si", 0.125, 0.125, 0.1313], ["Si", 0.375, 0.375, 0.1313], ["Si", 0.125, 0.625, 0.1313], ["Si", 0.375, 0.875, 0.1313], ["Si", 0.625, 0.125, 0.1313], ["Si", 0.875, 0.375, 0.1313], ["Si", 0.625, 0.625, 0.1313], ["Si", 0.875, 0.875, 0.1313], ["Si", 0.0004, 0.0017, 0.0854], ["Si", 0.2493, 0.2501, 0.0868], ["Si", 0.9993, 0.4994, 0.0893], ["Si", 0.249, 0.7531, 0.0892], ["Si", 0.5051, 0.995, 0.0857], ["Si", 0.759, 0.2417, 0.0882], ["Si", 0.5003, 0.501, 0.0879], ["Si", 0.7474, 0.7502, 0.0847], ["Si", 0.1253, 0.382, 0.0445], ["Si", 0.3777, 0.1244, 0.0441], ["Si", 0.1287, 0.8751, 0.0435], ["Si", 0.3724, 0.6291, 0.0459], ["Si", 0.6293, 0.3684, 0.0493], ["Si", 0.8843, 0.1291, 0.0376], ["Si", 0.6265, 0.8716, 0.0352], ["Si", 0.8743, 0.6174, 0.0445], ["Si", 0.9967, 0.2836, 0.9951], ["Si", 0.2768, 0.9795, 0.0009], ["Si", 0.0167, 0.7287, 0.0045], ["Si", 0.2275, 0.5309, 0.0024], ["Si", 0.5202, 0.2386, 0.0036], ["Si", 0.728, 0.0337, 0.9955], ["Si", 0.4668, 0.7594, 0.9959], ["Si", 0.7706, 0.4633, 0.0043], ["O", 0.3673, 0.1359, 0.887], ["Y", 0.8884, 0.3883, 0.6639], ["O", 0.1373, 0.183, 0.7835], ["O", 0.6682, 0.0867, 0.6754], ["O", 0.8503, 0.9135, 0.8662], ["O", 0.3716, 0.8714, 0.9806], ["O", 0.1746, 0.8107, 0.9073], ["Hf", 0.5053, 0.149, 0.8457], ["Y", 0.7909, 0.3978, 0.8992], ["O", 0.1214, 0.6293, 0.9861], ["Hf", 0.3056, 0.143, 0.7597], ["O", 0.4713, 0.3128, 0.9604], ["Hf", 0.7632, 0.0648, 0.8857], ["O", 0.844, 0.1472, 0.6256], ["Y", 0.3076, 0.5471, 0.7008], ["O", 0.2636, 0.4362, 0.7605], ["Y", 0.2663, 0.2943, 0.9259], ["O", 0.3881, 0.5852, 0.5404], ["Hf", 0.4935, 0.8622, 0.8157], ["Hf", 0.5215, 0.3352, 0.7511], ["Y", 0.8499, 0.8695, 0.7974], ["O", 0.6543, 0.1154, 0.5646], ["O", 0.935, 0.786, 0.6635], ["Hf", 0.5096, 0.487, 0.9361], ["O", 0.2974, 0.8838, 0.6467], ["Hf", 0.3298, 0.8555, 0.7114], ["O", 0.0426, 0.3234, 0.6248], ["O", 0.5049, 0.9095, 0.6994], ["O", 0.3967, 0.2601, 0.8037], ["O", 0.8884, 0.2109, 0.8796], ["O", 0.2003, 0.7187, 0.7101], ["O", 0.6802, 0.2515, 0.4829], ["Hf", 0.3044, 0.7365, 0.5475], ["O", 0.6818, 0.3632, 0.6409], ["O", 0.3565, 0.8841, 0.8602], ["O", 0.6306, 0.1881, 0.7752], ["Hf", 0.3488, 0.0106, 0.5963], ["O", 0.4655, 0.4081, 0.6938], ["Hf", 0.0416, 0.2022, 0.8414], ["O", 0.2709, 0.2538, 0.4866], ["O", 0.1856, 0.6705, 0.5915], ["O", 0.8131, 0.9862, 0.7261], ["O", 0.1122, 0.0494, 0.8646], ["O", 0.7845, 0.4327, 0.8266], ["O", 0.4852, 0.4719, 0.7935], ["O", 0.6468, 0.2226, 0.8757], ["O", 0.6463, 0.8879, 0.7774], ["O", 0.7703, 0.0136, 0.9455], ["Y", 0.1674, 0.7403, 0.7897], ["Y", 0.0236, 0.0565, 0.7376], ["Hf", 0.0366, 0.1528, 0.6104], ["O", 0.5403, 0.0356, 0.476], ["O", 0.7983, 0.5779, 0.6831], ["O", 0.9936, 0.3667, 0.8029], ["Y", 0.5368, 0.7906, 0.6363], ["O", 0.6863, 0.4905, 0.9617], ["Hf", 0.0925, 0.3699, 0.7455], ["O", 0.0589, 0.1466, 0.5483], ["O", 0.2524, 0.6062, 0.8363], ["O", 0.0055, 0.7349, 0.8317], ["O", 0.7245, 0.8578, 0.6318], ["O", 0.3896, 0.4491, 0.886], ["O", 0.0363, 0.9523, 0.4851], ["O", 0.9438, 0.5413, 0.6133], ["O", 0.9135, 0.5634, 0.886], ["Hf", 0.62, 0.5157, 0.6741], ["O", 0.2649, 0.4497, 0.6424], ["O", 0.0472, 0.4843, 0.6966], ["Y", 0.101, 0.8338, 0.6234], ["O", 0.2971, 0.4823, 0.959], ["O", 0.9132, 0.1052, 0.7986], ["O", 0.1909, 0.9219, 0.5625], ["O", 0.9387, 0.2654, 0.7219], ["Hf", 0.8271, 0.9803, 0.6623], ["O", 0.8714, 0.3811, 0.4553], ["Y", 0.8111, 0.2802, 0.7788], ["O", 0.8751, 0.3717, 0.9798], ["Y", 0.6352, 0.5694, 0.8209], ["O", 0.4436, 0.0329, 0.7878], ["O", 0.4784, 0.6732, 0.9508], ["O", 0.9404, 0.7901, 0.9663], ["Y", 0.9783, 0.7585, 0.507], ["O", 0.1365, 0.1168, 0.448], ["O", 0.4395, 0.4415, 0.4668], ["Hf", 0.5519, 0.1701, 0.5182], ["O", 0.1845, 0.3233, 0.8596], ["O", 0.2323, 0.0528, 0.9577], ["O", 0.4719, 0.3109, 0.5509], ["O", 0.8128, 0.6574, 0.7866], ["O", 0.6007, 0.9935, 0.8561], ["O", 0.8034, 0.7745, 0.4781], ["Y", 0.3398, 0.6977, 0.8902], ["O", 0.4681, 0.1306, 0.6249], ["Hf", 0.8306, 0.6882, 0.6205], ["Y", 0.9578, 0.6647, 0.72], ["O", 0.2199, 0.1284, 0.6206], ["O", 0.4471, 0.1782, 0.7183], ["O", 0.228, 0.9881, 0.7357], ["O", 0.6195, 0.4941, 0.8858], ["O", 0.1857, 0.4191, 0.5508], ["O", 0.0115, 0.8516, 0.7554], ["O", 0.6194, 0.62, 0.4535], ["O", 0.5184, 0.7088, 0.8484], ["Hf", 0.3519, 0.4113, 0.5218], ["O", 0.3587, 0.08, 0.537], ["O", 0.4325, 0.8418, 0.5775], ["O", 0.0816, 0.2674, 0.9529], ["O", 0.2053, 0.2423, 0.7107], ["O", 0.0165, 0.0123, 0.6572], ["O", 0.2151, 0.7451, 0.489], ["Hf", 0.2438, 0.9827, 0.8977], ["O", 0.3631, 0.8901, 0.4525], ["O", 0.3699, 0.7891, 0.7719], ["O", 0.4784, 0.6497, 0.6837], ["O", 0.6819, 0.4102, 0.7339], ["O", 0.0072, 0.576, 0.4811], ["O", 0.9384, 0.776, 0.5767], ["Hf", 0.6056, 0.0282, 0.7355], ["Y", 0.9725, 0.7701, 0.8996], ["Hf", 0.3128, 0.4342, 0.8271], ["O", 0.6192, 0.1365, 0.9873], ["Hf", 0.9363, 0.5558, 0.8215], ["O", 0.0617, 0.5724, 0.7723], ["Y", 0.3362, 0.2608, 0.6586], ["Hf", 0.1812, 0.0684, 0.5143], ["O", 0.6491, 0.6253, 0.6208], ["Hf", 0.1258, 0.4873, 0.6027], ["Hf", 0.6497, 0.1877, 0.622]]}, "definitions": "The barrier for holes is the channel's valence edge less the insulator's, and that for electrons is the insulator's conduction edge less the channel's. By our own rule, the glass's valence edge passes over one filled level for every 20 anions, which in oxides usually puts it 0.2 to 0.7 eV under the highest, and with nitrogen can put it further. Its conduction edge passes over up to as many empty levels that are spread over fewer than ten atoms.", "run_times": ["r²SCAN and HSE06 on the channel's crystal in our DFT code (8 atoms): 26 s on 16 vCPUs (Intel Xeon).", "melt, quench and vibrations of the glass with PET-MAD, 6 runs (98 atoms): 840 to 2,574 s each on 4 vCPUs (AMD EPYC, Intel Xeon).", "r²SCAN relaxation of the glass in our DFT code, 6 runs (98 atoms): 110 to 1,325 s each on 16 vCPUs (AMD EPYC, Intel Xeon).", "levels of the glass in our DFT code, once with HSE06 and twice with dielectric-dependent PBE0, 6 runs (98 atoms): 412 to 1,794 s each on 16 vCPUs (AMD EPYC, Intel Xeon).", "melt and quench of the insulator on the channel with PET-MAD, 10 runs (216 atoms): 438 to 1,717 s each on 16 vCPUs (AMD EPYC, Intel Xeon).", "r²SCAN relaxation of the stack in our DFT code, 10 runs (216 atoms): 121 to 607 s each on 16 vCPUs (AMD EPYC, Intel Xeon)."]}